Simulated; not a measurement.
{"material": "amorphous SiO₂/largely crystalline HfO₂ with an oxide layer of Th", "family": "dipole layers between amorphous silica and largely crystalline hafnia", "design": {"dopant": "Th", "codopant": null, "share": 50}, "added_cations_1e14_per_cm2": {"Th": 7.26}, "method": "Learned potentials made this structure. NEP89 quenched the two films, and PET-MAD relaxed them, and then, with every mass set to 25 u, melted the middle of the stack at 5000 K, held it at 3200 K for 4.5 ps, cooled it to 1400 K in 9 ps and then to 100 K, and relaxed it. r²SCAN at 500 eV (PAW, Γ point, dipole correction) then relaxed it for up to 12 steps, towards 0.12 eV/Å. Atoms tagged 0 stayed where the potentials put them, and those tagged 2 moved as one body. The undoped stacks' and crystalline oxides' values were calculated beforehand in the DFT code, with the same PAW files. A threshold shift is the vacuum step of a blank, which is the same stack with a layer of HfO₂, less this stack's.", "check_against_measurements": "This method missed its check: for six elements, differences between mean shifts were 0.32 V off, where 0.25 was allowed and predicting no change gives 0.44. That supports a large change's direction, and not its size. The other quantities are unchecked. No measured shift was compared for Th.", "limits": "There is no silicon channel, gate metal or fixed charge, and the layer was put at the interface by hand. The potentials have no explicit long-range electrostatics. PET-MAD's energies favour large dipoles more than r²SCAN's do, so it probably exaggerates differences between layers. The slab's free faces can set its gap. The melt's height is fixed by an assumed volume for each oxide, which the added thickness mostly repeats.", "note": "This is one small glass. Its step scatters from glass to glass by 0.6 to 1.2 V, depending on the layer, so only the mean of many is a prediction. A state's shares are as the DFT code divides it among the atoms, and another division would give other shares.", "zero_of_the_shifts": "The blank only adds HfO₂ to HfO₂, which should shift nothing, yet its vacuum step lies 0.26 ± 0.05 V from that of the stack with no layer, for an unknown cause. So the zero of these shifts is unsure by about that much, and those from the blank were mostly more negative than the measured ones.", "threshold_shift_of_all_cells_V": {"mean": -0.469, "standard_error": 0.066, "cells": 127, "mean_from_the_stack_with_no_layer": -0.197}, "r2SCAN": {"vacuum_step_hafnia_less_silica_eV": -1.376, "slab_gap_eV": 4.497, "highest_filled_state_shares": {"Si": 0.02, "O": 0.94, "Hf": 0.01, "Th": 0.03}, "lowest_empty_state_shares": {"Si": 0.0, "O": 0.45, "Hf": 0.51, "Th": 0.04}, "threshold_shift_V": -0.104, "largest_force_left_eV_per_angstrom": 0.071, "dopants": {"Th": {"effective_coordination_number": 5.55, "oxygen_bond_angstrom": 2.341, "share_of_its_oxygens_on_Si": 0.5, "share_of_its_oxygens_on_Hf": 0.5}}, "Si_O_Si_bridges": 39, "oxygens_on_one_Si": 18, "O_O_bonds": 0}, "structure_from_the_learned_potentials": {"cell_angstrom": [10.5, 10.5, 30.0], "elements": "Si O Si O O O O O O Si O O Si O O O Si O O O Si O O O Si O O O O O Si O Si Si Si Si Si Si O O O O O Si Si O O O Si O O Si O Si Si O O Si O Si O O O O Si O O O O O Si O O Hf O O O O O O O O Hf Hf O Hf O O Hf O O O O O O O O O Hf Hf Hf Hf Hf Hf Hf O Hf O O O O O Hf Hf Hf Hf O O O Hf O O O Hf O O O Hf O O O O O Hf Hf O O O O Hf O Hf O O O Th O Th Th Th O O O Th O O Th O O Th O O Th O O O O O", "tags": "001010011000010001111111000001010000111000110110110101100110010001101110211221221112112121212112221212111221111211212211222211222212122112121221111111111111111111111111", "positions_angstrom": [[4.132, 8.754, 6.053], [2.688, 8.373, 5.351], [6.758, 8.019, 14.508], [7.721, 10.191, 6.414], [8.281, 5.918, 12.125], [3.812, 10.216, 6.661], [1.936, 1.716, 6.171], [4.941, 1.51, 10.255], [5.058, 9.636, 11.338], [5.612, 3.394, 6.765], [0.353, 2.418, 8.261], [10.269, 0.332, 6.767], [8.254, 7.881, 8.588], [9.479, 2.621, 10.449], [8.756, 3.938, 8.023], [3.432, 5.638, 8.471], [9.342, 2.672, 8.854], [9.435, 0.912, 12.236], [3.112, 5.674, 11.832], [7.151, 2.848, 10.54], [3.531, 9.047, 11.125], [4.827, 4.098, 10.712], [2.759, 10.349, 10.52], [1.367, 6.225, 10.012], [0.407, 1.832, 6.723], [3.043, 1.366, 8.441], [9.001, 9.326, 8.571], [4.945, 4.82, 6.341], [0.233, 7.231, 5.672], [1.374, 1.272, 13.44], [9.237, 6.753, 6.111], [3.442, 7.891, 9.982], [8.638, 3.799, 6.396], [2.546, 6.866, 9.096], [3.883, 5.871, 6.916], [1.753, 7.31, 6.198], [1.506, 5.69, 11.536], [5.489, 0.652, 11.707], [2.615, 2.429, 10.968], [9.83, 2.774, 5.896], [2.514, 5.866, 6.021], [5.71, 3.415, 8.369], [8.242, 3.016, 12.882], [10.362, 0.669, 13.535], [7.04, 8.724, 6.195], [4.805, 4.605, 13.285], [0.703, 6.65, 12.581], [8.46, 1.379, 8.377], [5.73, 3.047, 9.926], [2.267, 9.784, 18.682], [4.424, 7.41, 6.941], [7.246, 7.038, 11.616], [5.634, 8.903, 5.391], [4.689, 5.271, 11.816], [8.346, 2.039, 11.536], [9.16, 6.843, 7.734], [8.917, 5.226, 5.683], [3.168, 1.312, 10.022], [7.805, 7.546, 10.137], [3.354, 1.25, 6.872], [6.888, 8.104, 7.716], [0.898, 4.254, 11.953], [7.098, 3.296, 6.1], [4.581, 2.198, 6.361], [8.854, 0.055, 7.527], [2.838, 6.016, 15.538], [1.263, 4.036, 14.553], [1.863, 7.658, 7.818], [5.727, 6.429, 11.43], [2.915, 8.607, 12.526], [1.437, 5.213, 15.651], [8.114, 7.74, 5.448], [9.204, 1.556, 24.595], [3.345, 1.887, 17.212], [0.018, 9.576, 13.823], [6.395, 1.554, 24.645], [9.205, 5.059, 24.592], [8.115, 5.064, 20.988], [1.465, 3.305, 22.833], [3.96, 8.555, 24.596], [7.422, 10.068, 19.146], [6.417, 8.425, 17.51], [3.313, 10.306, 20.254], [10.499, 10.303, 24.221], [8.612, 1.647, 20.846], [3.84, 3.049, 20.326], [3.955, 1.561, 24.591], [7.982, 8.5, 21.024], [7.832, 1.556, 23.122], [2.654, 8.499, 21.066], [3.996, 6.804, 22.636], [6.507, 3.34, 15.185], [9.211, 8.557, 24.595], [0.171, 6.728, 18.581], [1.484, 1.612, 16.827], [3.952, 5.059, 24.596], [6.394, 5.054, 24.646], [3.99, 3.312, 22.636], [9.478, 3.485, 20.487], [5.249, 6.805, 24.222], [6.812, 4.882, 19.318], [2.584, 5.056, 23.12], [1.537, 5.011, 19.027], [9.538, 6.859, 20.479], [3.728, 6.907, 20.46], [6.715, 3.306, 22.832], [0.002, 6.805, 24.217], [5.235, 7.641, 15.056], [4.664, 8.815, 19.546], [0.938, 4.639, 17.09], [2.622, 1.538, 21.06], [9.241, 3.304, 22.638], [0.552, 8.781, 18.124], [7.942, 9.802, 17.123], [7.832, 5.056, 23.121], [6.595, 8.21, 19.492], [9.244, 10.304, 22.638], [1.145, 5.056, 24.643], [7.025, 8.09, 12.872], [9.026, 10.257, 20.336], [1.145, 1.554, 24.649], [6.401, 8.557, 24.647], [6.718, 10.304, 22.83], [5.244, 3.306, 24.219], [5.707, 3.49, 20.062], [0.211, 5.222, 20.646], [6.72, 6.807, 22.835], [5.252, 10.304, 24.22], [1.468, 10.306, 22.833], [3.995, 10.302, 22.639], [8.067, 6.784, 19.047], [9.245, 6.807, 22.635], [4.787, 1.361, 12.968], [2.587, 8.557, 23.122], [2.581, 1.556, 23.122], [7.206, 9.504, 15.131], [2.909, 5.007, 20.831], [1.471, 6.807, 22.828], [3.787, 3.125, 15.699], [10.495, 3.304, 24.222], [9.829, 0.021, 18.383], [7.836, 8.556, 23.123], [1.151, 8.554, 24.645], [8.547, 3.925, 18.666], [9.597, 1.379, 14.807], [9.615, 4.811, 13.421], [7.08, 0.836, 11.888], [1.507, 8.101, 14.157], [7.223, 1.537, 14.492], [3.994, 8.627, 17.084], [7.655, 6.728, 15.045], [4.181, 1.311, 19.122], [9.137, 4.133, 15.68], [2.762, 2.855, 13.167], [3.081, 3.629, 18.556], [9.39, 8.426, 16.9], [8.85, 6.058, 16.853], [6.453, 5.32, 17.384], [1.791, 8.562, 16.442], [9.991, 2.42, 17.038], [2.894, 6.641, 18.682], [5.644, 6.45, 20.082], [5.148, 5.01, 15.512], [4.199, 0.148, 16.549], [0.467, 3.107, 19.235], [0.227, 6.301, 15.23], [10.404, 8.706, 20.173], [7.862, 1.235, 16.699]]}, "structure_after_r2SCAN": {"cell_angstrom": [10.5, 10.5, 30.0], "elements": "Si O Si O O O O O O Si O O Si O O O Si O O O Si O O O Si O O O O O Si O Si Si Si Si Si Si O O O O O Si Si O O O Si O O Si O Si Si O O Si O Si O O O O Si O O O O O Si O O Hf O O O O O O O O Hf Hf O Hf O O Hf O O O O O O O O O Hf Hf Hf Hf Hf Hf Hf O Hf O O O O O Hf Hf Hf Hf O O O Hf O O O Hf O O O Hf O O O O O Hf Hf O O O O Hf O Hf O O O Th O Th Th Th O O O Th O O Th O O Th O O Th O O O O O", "tags": "001010011000010001111111000001010000111000110110110101100110010001101110211221221112112121212112221212111221111211212211222211222212122112121221111111111111111111111111", "positions_angstrom": [[4.132, 8.754, 6.053], [2.688, 8.373, 5.351], [6.916, 8.024, 14.404], [7.721, 10.191, 6.414], [8.252, 5.835, 12.077], [3.812, 10.216, 6.661], [1.936, 1.716, 6.171], [4.999, 1.473, 10.205], [5.16, 9.586, 11.235], [5.612, 3.394, 6.765], [0.353, 2.418, 8.261], [10.269, 0.332, 6.767], [8.254, 7.881, 8.588], [9.51, 2.677, 10.436], [8.756, 3.938, 8.023], [3.432, 5.638, 8.471], [9.342, 2.672, 8.854], [9.559, 0.942, 12.141], [3.145, 5.63, 11.796], [7.189, 2.807, 10.494], [3.622, 9.02, 11.089], [4.876, 4.068, 10.711], [2.831, 10.32, 10.507], [1.369, 6.207, 9.981], [0.407, 1.832, 6.723], [3.043, 1.366, 8.441], [9.001, 9.326, 8.571], [4.945, 4.82, 6.341], [0.233, 7.231, 5.672], [1.519, 1.18, 13.357], [9.237, 6.753, 6.111], [3.473, 7.869, 9.96], [8.638, 3.799, 6.396], [2.546, 6.866, 9.096], [3.883, 5.871, 6.916], [1.753, 7.31, 6.198], [1.539, 5.638, 11.484], [5.613, 0.59, 11.604], [2.702, 2.41, 10.964], [9.83, 2.774, 5.896], [2.514, 5.866, 6.021], [5.71, 3.415, 8.369], [8.223, 2.958, 12.823], [10.473, 0.688, 13.442], [7.04, 8.724, 6.195], [4.914, 4.628, 13.239], [0.739, 6.619, 12.505], [8.46, 1.379, 8.377], [5.763, 3.022, 9.91], [2.536, 9.783, 18.505], [4.424, 7.41, 6.941], [7.277, 6.999, 11.567], [5.634, 8.903, 5.391], [4.732, 5.275, 11.772], [8.397, 2.002, 11.474], [9.16, 6.843, 7.734], [8.917, 5.226, 5.683], [3.218, 1.287, 10.012], [7.841, 7.518, 10.115], [3.354, 1.25, 6.872], [6.888, 8.104, 7.716], [0.921, 4.208, 11.868], [7.098, 3.296, 6.1], [4.581, 2.198, 6.361], [8.854, 0.055, 7.527], [3.017, 5.952, 15.405], [1.384, 4.003, 14.433], [1.863, 7.658, 7.818], [5.732, 6.457, 11.369], [3.056, 8.587, 12.513], [1.597, 5.195, 15.502], [8.114, 7.74, 5.448], [9.501, 1.565, 24.402], [3.524, 1.853, 17.032], [-0.014, 9.602, 13.781], [6.692, 1.563, 24.452], [9.502, 5.068, 24.4], [8.391, 5.074, 20.816], [1.762, 3.314, 22.64], [4.257, 8.564, 24.403], [7.677, 10.067, 18.982], [6.689, 8.403, 17.356], [3.588, 10.305, 20.067], [10.796, 10.312, 24.029], [8.884, 1.661, 20.666], [4.094, 3.048, 20.109], [4.252, 1.57, 24.398], [8.268, 8.509, 20.842], [8.13, 1.565, 22.929], [2.927, 8.499, 20.878], [4.293, 6.813, 22.443], [6.597, 3.32, 15.152], [9.508, 8.566, 24.403], [0.454, 6.762, 18.414], [1.674, 1.543, 16.664], [4.249, 5.068, 24.404], [6.691, 5.063, 24.453], [4.287, 3.321, 22.443], [9.763, 3.499, 20.301], [5.546, 6.814, 24.029], [7.066, 4.865, 19.181], [2.881, 5.066, 22.927], [1.797, 5.023, 18.841], [9.828, 6.885, 20.296], [4.007, 6.913, 20.267], [7.012, 3.315, 22.64], [0.299, 6.814, 24.024], [5.4, 7.67, 14.969], [4.95, 8.824, 19.406], [1.126, 4.618, 16.948], [2.902, 1.541, 20.877], [9.538, 3.313, 22.446], [0.807, 8.811, 17.937], [8.189, 9.801, 16.977], [8.129, 5.065, 22.929], [6.866, 8.203, 19.332], [9.541, 10.313, 22.445], [1.443, 5.065, 24.45], [7.109, 8.104, 12.775], [9.291, 10.281, 20.144], [1.442, 1.564, 24.456], [6.698, 8.566, 24.454], [7.016, 10.314, 22.637], [5.542, 3.315, 24.027], [5.968, 3.456, 19.883], [0.485, 5.237, 20.462], [7.017, 6.816, 22.642], [5.549, 10.313, 24.027], [1.765, 10.315, 22.641], [4.292, 10.311, 22.446], [8.34, 6.781, 18.895], [9.542, 6.816, 22.443], [4.963, 1.3, 12.896], [2.884, 8.566, 22.929], [2.878, 1.565, 22.93], [7.391, 9.501, 15.007], [3.182, 5.01, 20.633], [1.768, 6.816, 22.635], [3.896, 3.068, 15.485], [10.792, 3.313, 24.029], [10.07, 0.047, 18.192], [8.134, 8.565, 22.93], [1.449, 8.563, 24.452], [8.809, 3.927, 18.505], [9.744, 1.491, 14.675], [9.673, 4.719, 13.307], [7.209, 0.735, 11.738], [1.511, 8.131, 14.032], [7.279, 1.502, 14.418], [4.246, 8.632, 16.885], [7.819, 6.74, 14.911], [4.42, 1.315, 18.921], [9.287, 4.174, 15.571], [2.927, 2.798, 13.159], [3.355, 3.647, 18.333], [9.646, 8.438, 16.72], [9.034, 6.102, 16.712], [6.664, 5.339, 17.274], [2.043, 8.576, 16.262], [10.186, 2.428, 16.862], [3.185, 6.641, 18.488], [5.92, 6.444, 19.928], [5.282, 4.986, 15.456], [4.433, 0.17, 16.328], [0.755, 3.097, 19.081], [0.405, 6.295, 15.127], [10.674, 8.744, 19.988], [8.048, 1.221, 16.559]]}, "run_times": ["melt and quench of 2 cells with the learned potential PET-MAD, 64 runs (168 atoms): 2,776 to 5,001 s each on 4 vCPUs (AMD EPYC, Intel Xeon).", "r²SCAN relaxation, 127 runs (168 atoms): 162 to 802 s each on 16 vCPUs (AMD EPYC, Intel Xeon).", "HSE06 single point, 4 runs (168 atoms): 509 to 933 s each on 16 vCPUs (AMD EPYC, Intel Xeon)."]}